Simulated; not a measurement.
{"formula": "K2LiCuF6", "space_group": "Fm-3m", "property": "magnetic ordering temperature, exchange couplings and magnons", "method": {"name": "r²SCAN fit to collinear orders' energies, with a classical Monte Carlo", "program": "The DFT code and UppASD 6.0.2", "known_error": "Our tests had too few crystals with such spins to give its error."}, "notes": ["These values belong to the calculated collinear order, which may well not be the real one, and another order would have others.", "The couplings are from the energies of collinear orders, with the relaxed crystal held. 10 runs were made, in cells of up to 40 atoms. The k-meshes have 16 to 36 points.", "The Curie–Weiss temperature is much rougher than an ordering temperature, and can have the wrong sign where couplings compete.", "With the same couplings, quantum spins S would have mean-field and Curie–Weiss temperatures (S + 1)/S times as large as these classical ones.", "The remaining notes are on the crystal's structure and ground state.", "r²SCAN can choose the wrong magnetic order, or give one to a crystal that really has none."], "caution": "Some of these results are doubtful; see the notes after them.", "structure": {"cell": {"a": 7.899}, "sites": [["K", "8c", 0.25, 0.25, 0.25], ["Li", "4a", 0, 0, 0], ["Cu", "4b", 0.5, 0.5, 0.5], ["F", "24e", 0.2599, 0, 0]], "relaxed_in": "r²SCAN", "starting_structure": "a calculated one from the Materials Project"}, "values": {"neel_temperature_K": null}, "ground_state": {"method": "r²SCAN", "program": "dft", "energy_above_hull_meV_per_atom": 0, "magnetic_order": "antiferromagnetic"}, "notes_on_the_results": {"notes": ["This fit gave KCuF₃ five times its measured temperature, so with spins on Cu none of the figures below is given as a value.", "They are fitted to E = −Σ J e·e over pairs of unit vectors, so a positive J favours parallel spins. There are 2 couplings, out to 7.9 Å, which take in those of longer bonds. The fit misses the energies by 0.00 meV per spin, where those energies span 5.7 meV per spin. The spins are Cu 2.0 μB, by the orders' net moments.", "The chief couplings in meV, each with the first atom's number of such neighbours and how their spins lie: Cu–Cu −0.70 (12 at 5.59 Å, 67% opposed), −0.02 (6 at 7.90 Å, parallel).", "All of one atom's couplings add up to: Cu +2.71 meV. In such a sum each counts as positive where it favours this order. In the model, parallel spins lie 5.6 meV per spin above this order, with the structure held.", "Cooled in UppASD, the model ends in another collinear order, 0.03 meV per spin below this order. That gain is 2.4% of the cooled state's energy. In that state the Cu–Cu pairs at 5.59 Å that are opposed in this order have a mean cosine of −0.50, and the Cu–Cu pairs at 5.59 Å that are parallel in this order have a mean cosine of 0.00.", "In a classical Monte Carlo (UppASD) the cooled state orders at 3.8 K, against 11 K in mean field. That state isn't the collinear order that was calculated. The Curie–Weiss temperature is −33 K for these classical spins.", "The remaining notes are on the crystal's structure and ground state.", "Without a U, the gap in r²SCAN of a compound with moments on an open d shell can be several times too narrow."]}, "run_times": {"this_property": ["r²SCAN single point, 8 runs (spin-polarised): from 12 s (20 atoms, 36 k-points) to 46 s (40 atoms, 16 k-points) on 4 vCPUs (Intel Xeon), summing to 3.0 min.", "r²SCAN single point, 2 runs (40 atoms, 16 k-points, spin-polarised): 5 to 24 s each on 16 vCPUs.", "UppASD, classical Heisenberg Monte Carlo temperature scan with the model's ground state (2 spins and 18 couplings per cell, supercells of some thousands of spins): 29 s on 16 vCPUs (AMD EPYC).", "Together these used 28 vCPU-minutes."]}}